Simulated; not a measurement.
{"formula": "MgCd2S3", "space_group": "Cmc2_1", "property": "phonon spectrum", "method": {"name": "harmonic phonons by finite displacements in r²SCAN", "program": "The DFT code for the forces and phonopy 4.13 for the interpolation, with our own scripts for the force constants and sums", "known_error": "In our tests of r²SCAN on insulators without moments, the highest optical frequency at Γ, without any longitudinal shift, was typically 1.3% from the measured one (91 crystals) and the entropy at 298 K 1.2% (62), with nine in ten within about 6 and 4%, but one soft polar mode was 30% too low."}, "notes": ["The force constants are from frozen waves at 6 distinct wavevectors, on a superlattice that is at least 13 Å across.", "The LO–TO splitting is from Born charges and ε∞ found by perturbation theory with r²SCAN.", "The optical frequencies at Γ are without the shift of the longitudinal modes.", "The sums over the modes are given whether or not the crystal survives to each temperature, and leave out anharmonicity and thermal expansion.", "An instability between the calculated wavevectors could be missed, as could a weak one to a uniform strain.", "The Debye temperature is that of a Debye spectrum with the same mean frequency, and can lie far from the usual one, which rests on the sound waves.", "The dispersion's lines are in the reciprocal axes of the conventional cell, and run from Γ up to the wave that doubles the primitive cell. A point with * is interpolated, which is least sure for the lowest branches, and can make a real mode imaginary. At ζ = 0 the longitudinal modes have their shift for that direction.", "Wavevectors q are in the reciprocal axes of the conventional cell.", "The remaining notes are on the crystal's structure and ground state.", "The gap in r²SCAN is typically 20 to 30% too narrow, by our tests."], "structure": {"cell": {"a": 12.341, "b": 7.125, "c": 6.669}, "sites": [["Mg", "4a", 0, 0.1645, 0], ["Cd", "8b", 0.1652, 0.3313, 0.4989], ["S", "4a", 0, 0.1559, 0.3675], ["S", "8b", 0.1617, 0.3289, 0.8817]], "relaxed_in": "r²SCAN", "starting_structure": "a calculated one from the Alexandria database"}, "values": {"has_imaginary_modes": false, "highest_frequency_cm-1": 378, "optical_frequencies_at_gamma_cm-1": [49, 50, 68, 68, 79, 87, 87, 93, 95, 119, 162, 173, 179, 189, 216, 242, 251, 254, 254, 265, 265, 271, 273, 273, 275, 280, 294, 332, 336, 339, 341, 341, 341], "highest_longitudinal_frequency_at_gamma_cm-1": 378, "frequencies_at_zone_boundary_cm-1": {"q = (0, 0, 1/2)": [39, 39, 40, 40, 48, 48, 61, 61, 93, 93, 94, 94, 132, 132, 184, 184, 203, 203, 247, 247, 264, 264, 265, 265, 275, 275, 279, 279, 285, 285, 337, 337, 340, 340, 359, 359], "q = (1, 0, 0)": [44, 45, 51, 55, 60, 60, 67, 68, 76, 94, 95, 97, 119, 154, 165, 179, 203, 213, 236, 245, 259, 262, 266, 267, 271, 275, 277, 280, 285, 287, 330, 341, 342, 344, 347, 370], "q = (1/2, 1/2, 0)": [46, 48, 49, 51, 55, 63, 68, 75, 77, 86, 95, 101, 124, 142, 178, 181, 191, 212, 245, 250, 252, 254, 270, 271, 271, 275, 275, 279, 281, 290, 334, 339, 340, 341, 356, 364], "q = (1, 0, 1/2)": [52, 52, 53, 53, 56, 56, 70, 70, 73, 73, 91, 91, 146, 146, 175, 175, 206, 206, 250, 250, 257, 257, 258, 258, 276, 276, 277, 277, 293, 293, 341, 341, 348, 348, 352, 352], "q = (1/2, 1/2, 1/2)": [52, 52, 54, 54, 56, 56, 63, 63, 79, 79, 92, 92, 140, 140, 183, 183, 202, 202, 250, 250, 255, 255, 258, 258, 275, 275, 280, 280, 294, 294, 341, 341, 346, 346, 354, 354]}, "dispersion_cm-1": {"(ζ, 0, 0)": {"ζ = 0": [0, 0, 0, 49, 50, 68, 68, 79, 87, 87, 94, 95, 119, 162, 179, 180, 189, 216, 242, 251, 254, 263, 265, 265, 271, 273, 273, 280, 293, 294, 332, 336, 339, 341, 341, 378], "ζ = 1/2*": [25, 29, 56, 57, 57, 66, 66, 72, 77, 83, 88, 96, 119, 164, 169, 179, 197, 214, 239, 251, 253, 261, 266, 268, 274, 274, 275, 278, 290, 292, 331, 340, 340, 342, 343, 374], "ζ = 1": [44, 45, 51, 55, 60, 60, 67, 68, 76, 94, 95, 97, 119, 154, 165, 179, 203, 213, 236, 245, 259, 262, 266, 267, 271, 275, 277, 280, 285, 287, 330, 341, 342, 344, 347, 370]}, "(0, ζ, 0)": {"ζ = 0": [0, 0, 0, 49, 50, 68, 68, 79, 87, 87, 93, 96, 119, 166, 173, 179, 189, 219, 242, 251, 254, 265, 265, 271, 273, 273, 275, 280, 280, 294, 335, 336, 339, 341, 341, 377], "ζ = 1/2*": [42, 44, 46, 54, 56, 66, 67, 69, 73, 89, 96, 106, 123, 147, 171, 183, 191, 212, 245, 248, 255, 257, 270, 271, 271, 275, 277, 279, 279, 289, 332, 340, 341, 342, 354, 365], "ζ = 1": [44, 45, 51, 55, 60, 60, 67, 68, 76, 94, 95, 97, 119, 154, 165, 179, 203, 213, 236, 245, 259, 262, 266, 267, 271, 275, 277, 280, 285, 287, 330, 341, 342, 344, 347, 370]}, "(0, 0, ζ)": {"ζ = 0": [0, 0, 0, 49, 50, 68, 68, 79, 87, 88, 93, 95, 122, 162, 173, 179, 191, 216, 251, 254, 254, 260, 265, 271, 273, 273, 275, 280, 284, 294, 332, 337, 339, 341, 341, 375], "ζ = 1/4*": [24, 24, 46, 47, 56, 58, 59, 73, 83, 90, 91, 94, 116, 158, 178, 182, 197, 208, 249, 251, 259, 263, 263, 268, 275, 277, 277, 279, 285, 289, 336, 337, 339, 341, 345, 371], "ζ = 1/2": [39, 39, 40, 40, 48, 48, 61, 61, 93, 93, 94, 94, 132, 132, 184, 184, 203, 203, 247, 247, 264, 264, 265, 265, 275, 275, 279, 279, 285, 285, 337, 337, 340, 340, 359, 359]}}, "density_of_states": {"bin_width_cm-1": 20, "percent_of_modes": [0, 2, 13, 10, 8, 2, 2, 2, 2, 5, 4, 0, 11, 16, 6, 0, 4, 11, 2]}, "mean_frequency_cm-1": 198, "mean_frequency_by_element_cm-1": {"Mg": 259, "Cd": 98, "S": 244}, "debye_temperature_of_the_mean_frequency_K": 380, "widest_gap_cm-1": 35, "branch_groups": [{"branches": 18, "range_cm-1": [0, 219], "kinetic_energy_percent": {"Cd": 60, "S": 26, "Mg": 14}}, {"branches": 12, "range_cm-1": [236, 295], "kinetic_energy_percent": {"S": 88}}, {"branches": 6, "range_cm-1": [330, 378], "kinetic_energy_percent": {"Mg": 54, "S": 46}}], "zero_point_energy_meV_per_atom": 36.8, "vibrational_free_energy_meV_per_atom": {"50 K": 36, "100 K": 32, "200 K": 13, "298 K": -16, "600 K": -147, "1000 K": -379}, "vibrational_entropy_J_per_K_mol_atoms": {"50 K": 4.8, "100 K": 11.9, "200 K": 23.9, "298 K": 32.6, "600 K": 49.2, "1000 K": 61.7}, "isochoric_heat_capacity_J_per_K_mol_atoms": {"50 K": 7.2, "100 K": 13.7, "200 K": 20.5, "298 K": 22.7, "600 K": 24.4, "1000 K": 24.7}, "isochoric_specific_heat_at_298_K_J_per_g_K": 0.395, "mean_on_site_force_constant_N_per_m": {"Mg": 111, "Cd": 95, "S": 125}, "rms_displacement_along_one_axis_at_298_K_Å": {"Mg": 0.119, "Cd": 0.13, "S": 0.115}, "rms_displacement_along_one_axis_at_0_K_Å": {"Mg": 0.06, "Cd": 0.046, "S": 0.054}, "rms_displacement_by_axis_at_298_K_Å": {"Mg": {"a": 0.116, "b": 0.116, "c": 0.125}, "Cd": {"a": 0.126, "b": 0.127, "c": 0.135}, "S": {"a": 0.112, "b": 0.112, "c": 0.12}}}, "ground_state": {"method": "r²SCAN", "program": "dft", "energy_above_hull_meV_per_atom": 8, "magnetic_order": "none"}, "notes_on_the_results": {"notes": ["The zone's boundary is listed only where a wave doubles the cell. The softest mode there has 76% of its kinetic energy on Cd and 21% on S, and moves the atoms mostly along a. Cd moves furthest."]}, "run_times": {"this_property": ["r²SCAN single point (12 atoms, 128 k-points): 30 s on 4 vCPUs (AMD EPYC).", "r²SCAN single point, 86 runs: from 12 s (12 atoms, 128 k-points) to 42 s (24 atoms, 64 k-points) on 16 vCPUs (AMD EPYC), summing to 38 min.", "r²SCAN DFPT permittivity and Born charges with their ground state (12 atoms, 72 k-points, further k-points of its own for the field's response): 21 s on 16 vCPUs (AMD EPYC).", "phonopy, phonon spectrum and thermal properties from given force constants (12 atoms): 3 s on 4 vCPUs (AMD EPYC).", "phonopy, phonon density of states from given force constants (12 atoms): 2 s on 4 vCPUs (AMD EPYC).", "phonopy, phonon dispersion from given force constants (12 atoms): 2 s on 4 vCPUs (AMD EPYC).", "Together these used 10 vCPU-hours."]}}